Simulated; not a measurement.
{"formula": "KTl2SeF", "space_group": "P2_1/m", "property": "refractive index and optical absorption", "method": {"name": "r²SCAN+rVV10 by independent particles, moved to HSE06's gap, without excitons, local fields, phonons or spin–orbit coupling", "program": "dft", "known_error": "In our tests on 54 crystals with direct gaps over 1.2 eV, it missed the refractive index measured below the gap by 3% on average, while Abbe numbers were about a quarter too high, and absorption near the edge was often only half the measured."}, "notes": ["Local fields would lower the index and the absorption most for light polarised perpendicular to its layers. In our tests on four layered semiconductors, that index less the one within the layers was 0.2 to 0.6 too high, so a large birefringence may be half the real one, and a small one many times too small or of the wrong sign. If p, d or f levels of Tl form a band edge, spin–orbit coupling mixes them, which can shrink the spread between polarisations.", "The onsets share the error of HSE06's gap. In our tests on 150 semiconductors to which it gave 1 to 4 eV, HSE06 missed the measured gap by 0.3 eV on average, and was up to about 1 eV too narrow in ionic ones.", "In our tests on five halides of Tl or Pb, HSE06's gap with the coupling was 0.4 to 1.0 eV narrower than the measured one.", "Coordinates of k are in the reciprocal axes of the conventional cell.", "The remaining notes are on the crystal's structure and ground state.", "Without spin–orbit coupling, the gap in r²SCAN+rVV10 of a halide of Tl or Pb is typically about 10% too narrow."], "caution": "Some of these results are doubtful; see the notes after them.", "values": {"refractive_index_at_long_wavelengths": 2.63, "electronic_permittivity": 6.94, "refractive_index_at_589_nm": 3.22, "refractive_index_at_589_nm_by_polarisation": {"along c": 2.72, "along b": 3.39, "along a": 3.5}, "birefringence_at_long_wavelengths": 0.411, "birefringence_at_589_nm": 0.779, "abbe_number": null, "onset_of_direct_absorption_at_1_per_μm_eV": 2.2, "onset_above_band_gap_eV": 0.6, "onset_of_direct_absorption_at_10_per_μm_eV": 2.32, "direct_absorption_at_589_nm_per_μm": 0, "efficiency_of_an_ideal_solar_cell_0.5_μm_thick_by_direct_absorption_percent": 12.3}, "structure": {"cell": {"a": 7.035, "b": 4.109, "c": 9.529, "beta": 89.17}, "sites": [["K", "2e", 0.2149, 0.25, 0.4789], ["Tl", "2e", 0.1306, 0.25, 0.8632], ["Tl", "2e", 0.6425, 0.25, 0.854], ["Se", "2e", 0.6098, 0.25, 0.2727], ["F", "2e", 0.9143, 0.25, 0.6535]], "relaxed_in": "r²SCAN+rVV10", "starting_structure": "a calculated one from the Alexandria database"}, "ground_state": {"method": "r²SCAN+rVV10", "program": "dft", "energy_above_hull_meV_per_atom": 87, "magnetic_order": "none"}, "notes_on_the_results": {"notes": ["Every transition is moved up by 0.22 eV, which makes the least direct gap 2.19 eV, as in HSE06. The band gap in HSE06 is 1.60 eV, and without phonons nothing is absorbed between the two.", "The transition across r²SCAN+rVV10's least direct gap, at a point near k = (0.11, 0, 0.08), is allowed: its Kane energy 2|p|²/m is 1.43 eV, as a mean over polarisations.", "Some polarisation reaches 1 per μm at 2.19 eV, and at 2.28 eV all of them do, a spread of 0.09 eV. The first polarisation lies along a and the last at 5° from c, 83° apart.", "Up to 9 eV, the mean ε₂, smoothed by 0.1 eV, has peaks of 12 at 3.5 eV and 5.5 at 5.9 eV.", "The mean index rises by 0.4704 from 656 to 486 nm, for an Abbe number of 4.7, which doesn't count, since the crystal absorbs at or near those wavelengths.", "Sunlight (AM1.5G) offers 25.6 mA/cm² above the band gap of 1.60 eV, of which a film 500 nm thick on a mirror, with no reflection at its front, absorbs 10.5 by direct transitions. With only the radiative loss of a perfect absorber with that gap, a film's efficiency would be 12.3%. With so indirect a gap a real film also absorbs with a phonon's help, as silicon does, and could be far more efficient.", "Spin–orbit coupling, which is left out, narrows the least direct gap by 0.14 eV, and may move the onsets by as much. The absorption at 589 nm could then be much stronger."]}, "run_times": {"this_property": ["HSE06 single point with band energies (10 atoms, 72 k-points, bands at 9 k-points): 46 s on 16 vCPUs (Intel Xeon).", "r²SCAN+rVV10 single point with independent-particle optics (10 atoms, 60 k-points, 30-point k-mesh for the optics, 108 bands, k·p interpolation between the k-points): 59 s on 4 vCPUs (Intel Xeon).", "r²SCAN+rVV10 single point with independent-particle optics (10 atoms, 60 k-points, 1 k-point for the optics, 19 empty bands): 43 s on 4 vCPUs (Intel Xeon).", "Together these used 19 vCPU-minutes."]}}